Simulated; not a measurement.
{"formula": "Nb4H3S8", "space_group": "P-6m2", "property": "refractive index and optical absorption", "method": {"name": "r²SCAN+rVV10 by independent particles, moved to HSE06's gap, without excitons, local fields, phonons or spin–orbit coupling", "program": "dft", "known_error": "We have no test on magnets, and in our tests on 54 other crystals with direct gaps over 1.2 eV, it missed the refractive index measured below the gap by 3% on average."}, "notes": ["The onsets share the error of HSE06's gap. In our one test on a magnet of a 4d or 5d metal HSE06's gap was about 2 eV wider than the measured one, and in 44 magnetic insulators of 3d metals it missed by 0.7 eV on average.", "The remaining notes are on the crystal's structure and ground state.", "r²SCAN+rVV10 can choose the wrong magnetic order, or give one to a crystal that really has none."], "caution": "Some of these results are doubtful; see the notes after them.", "values": {"refractive_index_at_long_wavelengths": 3.45, "electronic_permittivity": 11.9, "refractive_index_at_589_nm": 3.27, "refractive_index_at_589_nm_by_polarisation": {"across c": 3.45, "along c": 2.88}, "birefringence_at_long_wavelengths": 0.876, "birefringence_at_589_nm": 0.61, "abbe_number": null, "onset_of_direct_absorption_at_1_per_μm_eV": 0.74, "onset_above_band_gap_eV": 0.08, "onset_of_direct_absorption_at_10_per_μm_eV": 0.87, "direct_absorption_at_589_nm_per_μm": 3.6, "efficiency_of_an_ideal_solar_cell_0.5_μm_thick_by_direct_absorption_percent": 19.6}, "structure": {"cell": {"a": 3.33, "c": 25.222}, "sites": [["Nb", "1a", 0, 0, 0], ["Nb", "1b", 0, 0, 0.5], ["Nb", "2h", "1/3", "2/3", 0.2514], ["H", "1e", "2/3", "1/3", 0], ["H", "2i", "2/3", "1/3", 0.2515], ["S", "2g", 0, 0, 0.1867], ["S", "2g", 0, 0, 0.3162], ["S", "2h", "1/3", "2/3", 0.0648], ["S", "2h", "1/3", "2/3", 0.438]], "relaxed_in": "r²SCAN+rVV10", "starting_structure": "a calculated one from the Materials Project"}, "ground_state": {"method": "r²SCAN+rVV10", "program": "dft", "energy_above_hull_meV_per_atom": 6, "magnetic_order": "antiferromagnetic"}, "notes_on_the_results": {"notes": ["Every transition is moved up by 0.39 eV, which makes the least direct gap 0.74 eV, as in HSE06. The band gap in HSE06 is 0.65 eV, and without phonons nothing is absorbed between the two.", "The transition across r²SCAN+rVV10's least direct gap is weak: its Kane energy 2|p|²/m is 0.32 eV, as a mean over polarisations (0.48 across c and 0.00 along c). The first transition at that point whose mean Kane energy is 1 eV or more lies 2.59 eV higher.", "Some polarisation reaches 1 per μm at 0.74 eV, and at 1.39 eV all of them do, a spread of 0.66 eV. By axis, it is first reached at 0.74 eV across c and 1.39 eV along c.", "Up to 8 eV, the mean ε₂, smoothed by 0.1 eV, has 5 peaks, of which the lowest in energy and the most prominent are 6.4 at 0.9 eV, 15 at 4.2 eV, 14 at 5.2 eV and 16 at 6.0 eV.", "Light of 589 nm lies above the direct gap, so the index there is the real part of a complex one, which we haven't tested and which can change fast with the wavelength. The mean index rises by 0.2913 from 656 to 486 nm, for an Abbe number of 7.8, which doesn't count, since the crystal absorbs at or near those wavelengths.", "Sunlight (AM1.5G) offers 61.1 mA/cm² above the band gap of 0.65 eV, of which a film 500 nm thick on a mirror, with no reflection at its front, absorbs 56.1 by direct transitions. With only the radiative loss of a perfect absorber with that gap, a film's efficiency would be 19.6%. That is as uncertain as the absorption near the edge.", "The shift exceeds the gap that it corrects, so the strength of the absorption near the edge is uncertain. Where that absorption is strong, the index is uncertain too, even at long wavelengths. In a magnet one shift for all transitions is crude, and those within an ion's own shell, which colour many such crystals, are missing. Its magnetic order, with its orbitals, has less symmetry than the given structure, and so adds to any difference between polarisations. Domains, or warmth, would average that part out. Local fields would lower the index and the absorption most for light polarised perpendicular to its layers. In our tests on four layered semiconductors, that index less the one within the layers was 0.2 to 0.6 too high, so a large birefringence may be half the real one, and a small one many times too small or of the wrong sign.", "The order of its spins splits polarisations that the given structure makes alike, so the spread of the onsets is unsure, and the birefringence may owe something to that order.", "HSE06 can hold up moments and open a false gap in a compound of a 4d or 5d metal that is really a metal, as many ruthenates and molybdates are.", "The remaining notes are on the crystal's structure and ground state.", "In its magnetic order, a distortion shifts atoms by up to 0.02 Å, which is averaged out in the structure that is given.", "Calculated moments can open a gap as narrow as this crystal's in one that is really a metal, as r²SCAN's do in TaSe₂, though a real gap may also be wider."]}, "run_times": {"this_property": ["HSE06 single point with band energies, 2 runs (60 atoms, 10 k-points, spin-polarised): 9.9 min (bands at 7 k-points) and 11 min (bands at 10 k-points) on 32 vCPUs (Intel Xeon).", "PBEsol+U single point (60 atoms, 6 k-points, spin-polarised): 60 s on 4 vCPUs (Intel Xeon).", "HSE06 single point (60 atoms, 10 k-points, spin-polarised): 2.0 min on 32 vCPUs (Intel Xeon).", "r²SCAN+rVV10 single point with independent-particle optics (60 atoms, 128 k-points, 483 bands, k·p interpolation between the k-points, spin-polarised): 13 min on 32 vCPUs (Intel Xeon).", "r²SCAN+rVV10 single point with independent-particle optics (60 atoms, 128 k-points, 1 k-point for the optics, 150 empty bands, spin-polarised): 17 min on 16 vCPUs (Intel Xeon).", "Together these used 24 vCPU-hours."]}}